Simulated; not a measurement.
{"formula": "Rb2Cd5As4", "space_group": "Cmcm", "property": "electric field gradients and quadrupole couplings", "method": {"name": "r²SCAN+rVV10", "program": "dft", "known_error": "In our tests on 74 crystals, 83 quadrupole couplings of various elements lay typically 10% from the measured ones, and within 25% four times in five, though small ones can be far off."}, "notes": ["The gradients are for atoms at rest. Vzz is the tensor's principal value of largest size. A coupling is the size of eQVzz/h, for the isotope's tabulated quadrupole moment Q (Stone, IAEA, INDC(NDS)-0833, 2021). A site's number counts its element's sites in the structure's order."], "caution": "Some of these results are doubtful; see the notes after them.", "structure": {"cell": {"a": 12.423, "b": 7.576, "c": 12.486}, "sites": [["Rb", "8e", 0.2093, 0, 0], ["Cd", "4c", 0, 0.0064, 0.25], ["Cd", "8f", 0, 0.3495, 0.6059], ["Cd", "8g", 0.1469, 0.3809, 0.25], ["As", "8f", 0, 0.2736, 0.0992], ["As", "8g", 0.1568, 0.7519, 0.25]], "relaxed_in": "r²SCAN+rVV10", "starting_structure": "a measured one from the Crystallography Open Database"}, "values": {"sites": {"Rb": {"Vzz_1e21_V_per_m2": 2.85, "asymmetry": 0.46, "isotope": "87Rb", "quadrupole_coupling_size_MHz": 9.21, "highest_NQR_line_MHz": 4.76}, "Cd1": {"Vzz_1e21_V_per_m2": -4.65, "asymmetry": 0.81}, "Cd2": {"Vzz_1e21_V_per_m2": -5.88, "asymmetry": 0.28}, "Cd3": {"Vzz_1e21_V_per_m2": -5.44, "asymmetry": 0.1}, "As1": {"Vzz_1e21_V_per_m2": 5.32, "asymmetry": 0.9, "Vzz_axis": "at 19° to its shortest bond (to Cd)", "isotope": "75As", "quadrupole_coupling_size_MHz": 40.0, "highest_NQR_line_MHz": 22.6}, "As2": {"Vzz_1e21_V_per_m2": -4.38, "asymmetry": 0.84, "Vzz_axis": "along c", "isotope": "75As", "quadrupole_coupling_size_MHz": 33.0, "highest_NQR_line_MHz": 18.3}}}, "ground_state": {"method": "r²SCAN+rVV10", "program": "dft", "energy_above_hull_meV_per_atom": 0, "magnetic_order": "none"}, "notes_on_the_results": {"notes": ["By Löwdin's projections, As1's p orbital along the axis of Vzz holds 1.50 electrons, and the two across it 1.59 each on average; As2's p orbital along the axis of Vzz holds 1.61 electrons, and the two across it 1.53 each on average. These counts move charge from anions to cations, so they compare only between sites with like neighbours, and to about 0.03 electron. In our tests an imbalance of under 0.2 electron followed the gradient poorly.", "Where the asymmetry is near 1, Vzz's sign and axis say little.", "The remaining notes are on the crystal's structure and ground state.", "In r²SCAN+rVV10, a gap as narrow as this crystal's is often half the real one, or less."]}, "run_times": {"this_property": ["r²SCAN+rVV10 single point with electric field gradients (22 atoms, 75 k-points): 19 s on 16 vCPUs (Intel Xeon).", "r²SCAN+rVV10 single point (22 atoms, 75 k-points): 31 s on 16 vCPUs (Intel Xeon).", "Together these used 13 vCPU-minutes."]}}